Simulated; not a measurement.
{"formula": "Li2SeO4·H2O", "space_group": "P2_1", "property": "lattice thermal conductivity", "of": {"temperature_K": 600}, "method": {"name": "the phonons' Boltzmann equation with three-phonon, four-phonon and isotope scattering, and wave-like tunnelling between branches, on forces from r²SCAN", "program": "The DFT code, phono3py 4.13 and FourPhonon 1.3, with our own scripts for the force constants", "known_error": "In our tests near 300 K, some in PBEsol, crystals that were too anharmonic for this method or had imaginary modes came out at 0.3 to 4 times the measured value."}, "notes": ["The crystal is taken as perfectly ordered, and any mixing of its elements on one kind of site, as in a solid solution, would usually lower the conductivity, and greatly if their masses differ widely.", "An element's sites are numbered in the order in which the structure lists them.", "Wavevectors q are in the reciprocal axes of the conventional cell.", "The remaining notes are on the crystal's structure and ground state.", "The gap in r²SCAN is typically 20 to 30% too narrow, by our tests."], "caution": "Some of these results are doubtful; see the notes after them.", "values": {"conductivity_W_per_m_K": null}, "structure": {"cell": {"a": 5.568, "b": 4.955, "c": 8.501, "beta": 107.4}, "sites": [["Li", "2a", 0.058, 0, 0.3989], ["Li", "2a", 0.1823, 0.4905, 0.0023], ["H", "2a", 0.4462, 0.0901, 0.3113], ["H", "2a", 0.4775, 0.1834, 0.4863], ["Se", "2a", 0.2175, 0.9916, 0.7931], ["O", "2a", 0.0564, 0.8702, 0.6121], ["O", "2a", 0.1089, 0.8613, 0.9366], ["O", "2a", 0.1736, 0.3209, 0.7909], ["O", "2a", 0.4163, 1.0303, 0.4127], ["O", "2a", 0.4862, 0.4131, 0.1726]], "relaxed_in": "r²SCAN", "starting_structure": "a calculated one from the Materials Project"}, "ground_state": {"method": "r²SCAN", "program": "dft", "energy_above_hull_meV_per_atom": 6, "magnetic_order": "none"}, "notes_on_the_results": {"notes": ["The conductivity isn't settled, since the calculation gives its phonons a mean width of 71.8% of their frequencies, counting none as over 100%, which is too wide for the method, whose limit is 8%. That width may be the method's error, since the crystal has stiff bonds, with phonons up to 3649 cm⁻¹, and where such bonds swing, as in a molecular ion, this method can overstate four-phonon scattering. Without four-phonon scattering, whose calculated rates are unsure once they are so high, the mean width would be 7.8%. The fitted force constants give no imaginary phonon.", "The solution itself came to 1.90 W/(m K), as a mean over directions. That and the figures below may be far off, and count as no values. In our tests, crystals that were too anharmonic mostly came out at 0.4 to 0.9 times their measured conductivities, but CuI at 4 times. The force constants were fitted to the forces in 142 randomly displaced supercells, with Born charges found by perturbation theory with r²SCAN.", "By direction, the solution came to 1.10 W/(m K) along a, 1.91 along b and 2.81 along c, and its principal values are 0.98, 1.91 and 2.82. The lowest lies 3° from the normal to b and c.", "The heat capacity is 3.03 MJ/(m³ K). In displacements as large as classical thermal motion's, the cubic forces are 27% of the harmonic ones. The strongest bonds set that figure, which says little of a loosely held atom. Over all the modes, most of which carry little heat, the phonons' widths are on average 71.8% of their frequencies, and would be 7.8% without four-phonon scattering. Four-phonon collisions make 77% of the scattering of those that carry the heat.", "Half of the heat is carried by phonons below 39 cm⁻¹, and nine tenths below 171, in a spectrum that reaches 3649 and whose widest gap runs from 1680 to 3484. Half is carried by free paths of over 2.0 nm, in modes that hold 0.40% of the heat capacity. Half is carried by phonons that are faster than 2.3 km/s, and half by those that live longer than 0.80 ps. These medians follow whichever modes still carry the heat, so more scattering can raise them. Those figures are of the mean over directions. In the worst one, half of the heat is carried by modes that hold 0.23% of the heat capacity, and the carriers' velocities have a median component that way of 1.5 km/s, and their lifetimes a median of 0.81 ps. In the best, those are 0.09%, 2.3 km/s and 1.3 ps.", "By frequency, in steps of 50 cm⁻¹ from zero, the shares of the heat are 70, 15, 3, 2, 3, 0, 1 and 1%, with 4% above 400. By branch, counted from the lowest at each wavevector, the first 6 carry 33, 29, 19, 2, 2 and 1%, and the other 54 together 14%.", "These are the 8 modes with the largest shares of the heat on this mesh of 315 wavevectors, each with its number of equivalent wavevectors, its frequency, speed and lifetime, and their joint share: branch 2 at q = (0, 0, 1/5), ×2, 26 cm⁻¹, 3.0 km/s, 4.4 ps, 6.8%; branch 3 at q = (0, 1/9, 0), ×2, 33 cm⁻¹, 4.2 km/s, 1.4 ps, 4.0%; branch 1 at q = (0, 0, 1/5), ×2, 21 cm⁻¹, 2.7 km/s, 2.9 ps, 3.7%; branch 3 at q = (0, 0, 1/5), ×2, 34 cm⁻¹, 3.9 km/s, 1.4 ps, 3.5%; branch 1 at q = (1/7, 0, −1/5), ×2, 22 cm⁻¹, 2.2 km/s, 3.6 ps, 3.1%; branch 1 at q = (1/7, 1/9, −1/5), ×4, 30 cm⁻¹, 2.6 km/s, 1.5 ps, 3.0%; branch 1 at q = (1/7, 1/9, 0), ×4, 27 cm⁻¹, 2.4 km/s, 1.5 ps, 2.7%; branch 1 at q = (1/7, 0, 1/5), ×2, 30 cm⁻¹, 2.2 km/s, 4.1 ps, 2.7%. The modes nearest Γ also stand for the longer waves that the mesh misses, so their shares, and those of the lowest frequencies, depend on the mesh. The four-phonon rates are sampled at random, so the lifetime and share of a mode that is scattered mostly that way can be far off.", "It would be 35% higher without four-phonon scattering, the same with one isotope of each element, and the same by relaxation times. Tunnelling between modes gives 94% of it, or 1.8 W/(m K), which is left out of the shares of the heat above. In grains of 100 nm, whose walls scatter every phonon, it is 1.90 W/(m K), or 100% as much. That includes 1.8 W/(m K) of tunnelling, which was calculated again with the walls' scattering added to the modes' widths. Of the heat in those grains, tunnelling aside, half is carried below 41 cm⁻¹ and nine tenths below 183, and the lowest three branches carry 80%. With tunnelling, the conductivity within such a grain is 1.09 W/(m K) along a, 1.91 along b and 2.80 along c. Tunnelling isn't calculated again for the mean values without four-phonon scattering and with one isotope of each element, but is held at 1.8 W/(m K).", "By the fitted force constants, the lowest optical mode at Γ is 62 cm⁻¹, with 81% of its kinetic energy on O (58% on O4 and 10% on O2); and the lowest mode of the waves that double the cell, at q = (1/2, 0, 0), is 42 cm⁻¹, moving the atoms mostly along b, with 48% of its kinetic energy on Se and 46% on O (14% on O1 and 14% on O2). A mode can be low because its atoms are heavy, so these shares needn't show which atom is held most loosely.", "At 600 K its phonons are strongly damped. Heat then also shifts their frequencies, which is left out, and can change the value by a third or more. The widths and the four-phonon share may be too high, and the conductivity too low, since the crystal has stiff bonds, with phonons up to 3649 cm⁻¹, and where such bonds swing, as in a molecular ion, this method can overstate four-phonon scattering. Hydrogen's zero-point motion is large, and its effect on the force constants is left out. In our test, r²SCAN gave LiH 1.5 times its measured conductivity, and NaH 3 times a pressed pellet's.", "A separate calculation of its harmonic spectrum, by frozen waves, found no imaginary mode at its own wavevectors."]}, "run_times": {"this_property": ["Drawing of randomly displaced supercells: 5 s on 4 vCPUs (AMD EPYC).", "r²SCAN single point, 136 runs: from 5 s (100 atoms, 3 k-points) to 20 s (100 atoms, 2×2×2 k-mesh) on 16 vCPUs (AMD EPYC), summing to 21 min.", "r²SCAN single point, 10 runs: from 12 s to 17 s (both of those: 60 atoms, 6 k-points) on 4 vCPUs (AMD EPYC), summing to 2.4 min.", "r²SCAN DFPT permittivity and Born charges with their ground state (20 atoms, 36 k-points, further k-points of its own for the field's response): 14 s on 16 vCPUs (AMD EPYC).", "phono3py and FourPhonon, phonon Boltzmann transport with three-phonon scattering and randomly sampled four-phonon processes, after a fit of force constants to given forces (20 atoms, 315 three-phonon q-points): 13 min on 16 vCPUs (AMD EPYC).", "Together these used 9.4 vCPU-hours."]}}